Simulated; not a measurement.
{"material": "amorphous SiO₂/largely crystalline HfO₂ with an oxide layer of 50% Tm and 50% Zr", "family": "dipole layers between amorphous silica and largely crystalline hafnia", "design": {"dopant": "Tm", "codopant": "Zr", "share": 50}, "added_cations_1e14_per_cm2": {"Tm": 3.63, "Zr": 3.63}, "method": "Learned potentials made this structure. NEP89 quenched the two films, and PET-MAD relaxed them, and then, with every mass set to 25 u, melted the middle of the stack at 5000 K, held it at 3200 K for 4.5 ps, cooled it to 1400 K in 9 ps and then to 100 K, and relaxed it. r²SCAN in our DFT code at 500 eV (PAW, Γ point, dipole correction) then relaxed it for up to 12 steps, towards 0.12 eV/Å. Atoms tagged 0 stayed where the potentials put them, and those tagged 2 moved as one body. The undoped stacks' and crystalline oxides' values were calculated beforehand in our DFT code, with the same PAW files. A threshold shift is the vacuum step of a blank, which is the same stack with a layer of HfO₂, less this stack's. The learned potential is poor for open 4f shells, so it melted Lu in place of Tm, and only the DFT relaxation tells the two apart. There Tm is trivalent, with its 4f electrons held in the core, so their levels are left out of the gap.", "check_against_measurements": "This method missed its check: for six elements, differences between mean shifts were 0.32 V off, where 0.25 was allowed and predicting no change gives 0.44. That supports a large change's direction, and not its size. The other quantities are unchecked. No measured shift was compared for Tm. No measured shift was compared for Zr.", "limits": "There is no silicon channel, gate metal or fixed charge, and the layer was put at the interface by hand. The potentials have no explicit long-range electrostatics. PET-MAD's energies favour large dipoles more than r²SCAN's do, so it probably exaggerates differences between layers. The slab's free faces can set its gap. The melt's height is fixed by an assumed volume for each oxide, which the added thickness mostly repeats.", "note": "This is one small glass. Its step scatters from glass to glass by 0.6 to 1.2 V, depending on the layer, so only the mean of many is a prediction. A state's shares are as our DFT code divides it among the atoms, and another division would give other shares.", "caution": "Some of these results are doubtful; see the notes after them.", "zero_of_the_shifts": "The blank only adds HfO₂ to HfO₂, which should shift nothing, yet its vacuum step lies 0.26 ± 0.05 V from that of the stack with no layer, for an unknown cause. So the zero of these shifts is unsure by about that much, and those from the blank were mostly more negative than the measured ones. This layer's mean shift is negative from the blank and positive from the stack with no layer, so the calculation doesn't show which way it moves a threshold.", "threshold_shift_of_all_cells_V": {"mean": -0.135, "standard_error": 0.071, "cells": 128, "mean_from_the_stack_with_no_layer": 0.13}, "r2SCAN": {"vacuum_step_hafnia_less_silica_eV": -0.444, "slab_gap_eV": 3.877, "highest_filled_state_shares": {"O": 0.95, "Si": 0.0, "Hf": 0.05, "Zr": 0.0, "Tm": 0.0}, "lowest_empty_state_shares": {"O": 0.43, "Si": 0.0, "Hf": 0.53, "Zr": 0.04, "Tm": 0.01}, "threshold_shift_V": -0.554, "largest_force_left_eV_per_angstrom": 0.115, "dopants": {"Tm": {"effective_coordination_number": 4.89, "oxygen_bond_angstrom": 2.192, "share_of_its_oxygens_on_Si": 0.25, "share_of_its_oxygens_on_Hf": 0.85}, "Zr": {"effective_coordination_number": 5.19, "oxygen_bond_angstrom": 2.067, "share_of_its_oxygens_on_Si": 0.18, "share_of_its_oxygens_on_Hf": 0.91}}, "Si_O_Si_bridges": 43, "oxygens_on_one_Si": 10, "O_O_bonds": 0}, "structure_from_the_learned_potentials": {"cell_angstrom": [10.5, 10.5, 29.0], "elements": "O O Si Si Si Si O Si O O O Si O O O O O O O O Si Si Si Si O O O O O O O Si O O O O O O Si O Si O O O Si Si Si Si O O Si Si Si O O O Si O O O O O O Si Si Si O O O O O O Hf O O O Hf O Hf O O Hf Hf O Hf O O O O Hf O Hf Hf O O O O O O O O O O O O O O O O Hf O O Hf Hf O Hf O O O O Hf Hf Hf O Hf Hf Hf Hf O O O O O O Hf O O O O Hf Hf O O Hf Zr O Tm Tm Zr O O O O O O Tm O Zr O O O Zr O O O Tm", "tags": "0100001111100111010100100100001000100110110110111110111110110001001100001121112222212221222111221122212121111112122221121212122112112221121121211111111111111111111111", "positions_angstrom": [[1.488, 1.186, 6.847], [3.692, 1.337, 10.01], [5.208, 3.607, 6.191], [2.001, 6.512, 8.412], [0.108, 1.765, 7.541], [2.524, 10.424, 6.621], [0.442, 3.87, 10.939], [8.145, 1.216, 11.788], [4.142, 2.527, 12.414], [3.398, 0.019, 12.481], [7.091, 2.452, 11.99], [10.142, 4.735, 7.841], [2.964, 9.984, 8.14], [9.574, 8.896, 10.631], [4.79, 9.542, 10.016], [5.902, 4.959, 12.445], [0.076, 7.246, 5.047], [9.098, 7.752, 13.08], [6.92, 10.474, 6.06], [5.864, 9.051, 12.483], [5.449, 0.636, 6.393], [6.545, 5.991, 6.333], [4.534, 5.582, 13.122], [3.738, 6.014, 6.056], [5.057, 3.62, 7.807], [6.598, 4.038, 9.997], [7.717, 6.801, 5.577], [5.443, 2.107, 5.714], [2.614, 6.814, 5.223], [1.752, 9.341, 5.689], [2.418, 6.93, 9.906], [5.653, 4.68, 8.871], [9.348, 0.839, 7.032], [1.266, 7.563, 7.416], [7.09, 8.238, 10.324], [9.539, 5.99, 7.021], [3.376, 6.123, 7.641], [4.829, 7.198, 11.008], [9.687, 4.891, 10.698], [9.103, 8.836, 6.162], [5.652, 8.57, 10.969], [0.364, 1.786, 9.174], [10.342, 3.314, 7.061], [9.645, 1.747, 11.524], [6.954, 4.032, 11.575], [9.23, 7.217, 5.977], [3.356, 1.4, 11.599], [9.249, 7.46, 14.713], [4.331, 5.065, 9.722], [9.21, 4.574, 9.166], [0.437, 2.265, 10.739], [4.172, 0.146, 9.019], [3.66, 6.182, 10.633], [8.445, 4.644, 11.703], [10.17, 6.397, 10.96], [1.065, 8.062, 12.441], [10.097, 7.801, 11.776], [7.96, 9.428, 8.257], [1.68, 1.641, 11.646], [7.742, 0.313, 10.494], [6.523, 4.466, 5.765], [3.907, 4.44, 5.628], [3.986, 0.092, 5.874], [8.168, 9.356, 9.888], [1.427, 7.761, 5.799], [8.323, 10.082, 6.83], [4.221, 7.115, 13.694], [3.25, 5.516, 12.067], [5.176, 6.732, 5.866], [1.083, 5.178, 8.452], [6.45, 5.825, 7.983], [5.37, 0.556, 8.013], [7.283, 1.326, 19.611], [4.8, 8.292, 18.82], [7.471, 4.27, 22.13], [7.397, 9.651, 18.584], [8.023, 8.549, 20.08], [8.691, 2.068, 18.444], [7.472, 8.051, 23.509], [0.476, 6.804, 21.928], [3.971, 4.276, 22.14], [5.722, 5.387, 22.413], [3.97, 8.054, 23.515], [2.58, 9.131, 14.6], [5.722, 0.143, 22.422], [0.472, 4.275, 22.139], [9.221, 1.505, 23.902], [7.489, 7.02, 18.886], [2.22, 1.51, 23.909], [3.971, 2.806, 23.533], [5.722, 1.507, 23.9], [7.381, 5.062, 19.587], [4.961, 3.291, 18.498], [2.244, 10.342, 20.318], [2.222, 9.202, 23.946], [2.221, 3.955, 23.953], [1.767, 3.668, 16.802], [8.318, 0.322, 13.108], [9.218, 3.95, 23.951], [0.474, 9.529, 22.13], [3.964, 1.557, 21.946], [5.7, 8.979, 15.532], [2.22, 6.76, 23.893], [8.952, 5.956, 15.121], [7.47, 1.552, 21.944], [8.242, 8.483, 15.494], [5.676, 0.171, 20.284], [5.598, 5.648, 20.29], [6.634, 3.003, 14.874], [1.998, 7.184, 14.079], [9.458, 3.103, 16.227], [3.959, 6.805, 21.929], [0.513, 6.518, 19.671], [0.473, 8.052, 23.514], [5.724, 9.198, 23.941], [2.222, 0.148, 22.427], [7.472, 9.525, 22.123], [9.944, 8.286, 19.893], [6.84, 4.477, 17.745], [3.97, 9.53, 22.13], [4.8, 2.476, 14.348], [0.471, 2.805, 23.534], [3.822, 6.617, 19.639], [9.223, 6.755, 23.881], [0.39, 10.321, 19.567], [9.221, 5.386, 22.413], [2.221, 5.392, 22.418], [9.917, 1.17, 17.024], [0.894, 1.454, 18.421], [5.724, 3.952, 23.952], [9.282, 5.386, 20.236], [2.145, 7.832, 19.118], [5.72, 6.758, 23.88], [0.473, 1.557, 21.947], [7.471, 2.803, 23.53], [2.192, 5.532, 20.289], [9.007, 0.121, 20.338], [9.22, 9.196, 23.939], [10.421, 9.729, 17.729], [4.522, 9.3, 13.946], [9.223, 0.142, 22.423], [4.272, 4.606, 14.398], [7.47, 6.799, 21.926], [2.524, 1.722, 16.937], [3.156, 4.953, 16.179], [6.429, 3.167, 19.952], [1.584, 8.374, 17.049], [10.477, 4.939, 16.122], [3.91, 10.23, 19.251], [1.578, 5.331, 14.691], [6.187, 1.768, 17.85], [0.372, 6.317, 17.725], [8.1, 0.79, 16.106], [4.014, 5.206, 18.15], [4.295, 3.082, 16.496], [1.663, 0.372, 13.845], [2.953, 10.182, 17.459], [7.488, 2.884, 16.592], [3.645, 1.836, 18.776], [2.9, 6.966, 16.127], [0.324, 7.829, 15.144], [7.358, 10.183, 14.705], [3.126, 1.463, 14.929], [5.58, 0.591, 14.19], [0.856, 0.988, 15.691], [6.485, 8.222, 17.371]]}, "structure_after_r2SCAN": {"cell_angstrom": [10.5, 10.5, 29.0], "elements": "O O Si Si Si Si O Si O O O Si O O O O O O O O Si Si Si Si O O O O O O O Si O O O O O O Si O Si O O O Si Si Si Si O O Si Si Si O O O Si O O O O O O Si Si Si O O O O O O Hf O O O Hf O Hf O O Hf Hf O Hf O O O O Hf O Hf Hf O O O O O O O O O O O O O O O O Hf O O Hf Hf O Hf O O O O Hf Hf Hf O Hf Hf Hf Hf O O O O O O Hf O O O O Hf Hf O O Hf Zr O Tm Tm Zr O O O O O O Tm O Zr O O O Zr O O O Tm", "tags": "0100001111100111010100100100001000100110110110111110111110110001001100001121112222212221222111221122212121111112122221121212122112112221121121211111111111111111111111", "positions_angstrom": [[1.488, 1.186, 6.847], [3.591, 1.32, 9.961], [5.208, 3.607, 6.191], [2.001, 6.512, 8.412], [0.108, 1.765, 7.541], [2.524, 10.424, 6.621], [0.36, 3.878, 10.952], [8.021, 1.22, 11.739], [3.927, 2.45, 12.339], [3.178, -0.124, 12.322], [6.984, 2.451, 11.975], [10.142, 4.735, 7.841], [2.964, 9.984, 8.14], [9.502, 8.952, 10.561], [4.799, 9.575, 10.04], [5.782, 4.942, 12.425], [0.076, 7.246, 5.047], [8.856, 7.733, 12.908], [6.92, 10.474, 6.06], [5.784, 8.998, 12.544], [5.449, 0.636, 6.393], [6.545, 5.991, 6.333], [4.388, 5.504, 13.098], [3.738, 6.014, 6.056], [5.057, 3.62, 7.807], [6.579, 4.035, 9.997], [7.717, 6.801, 5.577], [5.443, 2.107, 5.714], [2.614, 6.814, 5.223], [1.752, 9.341, 5.689], [2.39, 6.95, 9.898], [5.653, 4.68, 8.871], [9.348, 0.839, 7.032], [1.266, 7.563, 7.416], [7.04, 8.247, 10.347], [9.539, 5.99, 7.021], [3.376, 6.123, 7.641], [4.758, 7.216, 11.004], [9.608, 4.904, 10.696], [9.103, 8.836, 6.162], [5.605, 8.568, 11.005], [0.305, 1.794, 9.161], [10.342, 3.314, 7.061], [9.501, 1.781, 11.456], [6.874, 4.032, 11.592], [9.23, 7.217, 5.977], [3.171, 1.308, 11.531], [8.954, 7.266, 14.509], [4.324, 5.082, 9.703], [9.183, 4.587, 9.149], [0.318, 2.278, 10.717], [4.172, 0.146, 9.019], [3.625, 6.179, 10.61], [8.367, 4.66, 11.702], [10.11, 6.415, 10.922], [0.868, 8.204, 12.406], [9.949, 7.843, 11.695], [7.96, 9.428, 8.257], [1.513, 1.559, 11.576], [7.608, 0.343, 10.428], [6.523, 4.466, 5.765], [3.907, 4.44, 5.628], [3.986, 0.092, 5.874], [8.077, 9.387, 9.872], [1.427, 7.761, 5.799], [8.323, 10.082, 6.83], [4.041, 7.042, 13.618], [3.134, 5.471, 11.992], [5.176, 6.732, 5.866], [1.083, 5.178, 8.452], [6.45, 5.825, 7.983], [5.37, 0.556, 8.013], [6.93, 1.109, 19.366], [4.402, 8.089, 18.616], [7.095, 4.112, 21.876], [7.0, 9.444, 18.392], [7.632, 8.331, 19.883], [8.331, 1.825, 18.183], [7.096, 7.893, 23.254], [0.1, 6.647, 21.673], [3.596, 4.118, 21.885], [5.346, 5.229, 22.159], [3.594, 7.896, 23.26], [2.289, 8.926, 14.527], [5.346, -0.015, 22.167], [0.096, 4.117, 21.885], [8.845, 1.348, 23.647], [7.1, 6.811, 18.691], [1.844, 1.352, 23.655], [3.595, 2.648, 23.278], [5.346, 1.35, 23.645], [7.009, 4.845, 19.35], [4.588, 3.068, 18.291], [1.871, 10.16, 20.079], [1.846, 9.045, 23.691], [1.845, 3.797, 23.698], [1.373, 3.393, 16.524], [8.211, 0.259, 13.002], [8.842, 3.793, 23.696], [0.098, 9.371, 21.875], [3.588, 1.399, 21.692], [5.372, 8.888, 15.406], [1.844, 6.602, 23.638], [8.642, 5.733, 14.76], [7.094, 1.395, 21.69], [7.902, 8.225, 15.31], [5.306, -0.011, 20.047], [5.209, 5.448, 20.037], [6.284, 2.93, 14.708], [1.78, 6.972, 13.93], [9.111, 2.817, 15.957], [3.584, 6.647, 21.674], [0.133, 6.287, 19.389], [0.097, 7.895, 23.26], [5.348, 9.04, 23.686], [1.846, -0.01, 22.172], [7.096, 9.367, 21.868], [9.535, 8.037, 19.656], [6.496, 4.254, 17.514], [3.594, 9.372, 21.875], [4.475, 2.303, 14.274], [0.095, 2.648, 23.279], [3.447, 6.424, 19.418], [8.847, 6.598, 23.627], [0.026, 9.994, 19.333], [8.846, 5.228, 22.159], [1.845, 5.235, 22.164], [9.544, 0.87, 16.773], [0.514, 1.144, 18.162], [5.349, 3.794, 23.697], [8.907, 5.178, 19.985], [1.706, 7.658, 18.873], [5.344, 6.6, 23.625], [0.097, 1.4, 21.692], [7.095, 2.646, 23.275], [1.818, 5.352, 20.043], [8.656, -0.1, 20.082], [8.844, 9.038, 23.685], [10.036, 9.43, 17.476], [4.198, 9.245, 13.88], [8.847, -0.016, 22.168], [4.022, 4.504, 14.312], [7.094, 6.641, 21.671], [2.145, 1.458, 16.702], [2.771, 4.716, 16.015], [6.054, 2.955, 19.718], [1.272, 8.223, 16.78], [10.115, 4.665, 15.823], [3.546, 10.047, 19.051], [1.271, 5.125, 14.45], [5.805, 1.553, 17.622], [0.029, 5.997, 17.46], [7.72, 0.53, 15.858], [3.624, 4.988, 17.935], [3.889, 2.859, 16.296], [1.281, 0.048, 13.59], [2.618, 9.959, 17.241], [7.156, 2.635, 16.39], [3.263, 1.62, 18.542], [2.575, 6.741, 15.891], [0.026, 7.59, 14.949], [7.071, 9.912, 14.408], [2.814, 1.127, 14.723], [5.34, 0.491, 14.074], [0.491, 0.69, 15.433], [6.123, 8.016, 17.168]]}, "notes_on_the_results": {"known_limit": "Where our DFT code holds a lanthanide's 4f shell in the core, it uses pslibrary's PAW files with an added f projector. That projector was set by agreement with VASP, so a repeat in VASP isn't wholly independent. "}, "run_times": ["melt and quench of 2 cells with the learned potential PET-MAD, 64 runs (166 atoms): 2,627 to 6,850 s each on 4 vCPUs (AMD EPYC, Intel Xeon).", "r²SCAN relaxation in our DFT code, 128 runs (166 atoms): 137 to 1,995 s each on 16 vCPUs (AMD EPYC, Intel Xeon).", "HSE06 single point in our DFT code, 4 runs (166 atoms): 693 to 1,357 s each on 16 vCPUs (AMD EPYC, Intel Xeon)."]}